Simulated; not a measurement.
{"formula": "ZrMn11B", "space_group": "P1", "property": "electric field gradients and quadrupole couplings", "method": {"name": "r²SCAN", "program": "dft", "known_error": "In our tests on 74 crystals, none a known magnet or with a U, 83 quadrupole couplings lay typically 10% from the measured ones, but small ones can be far off, and in four salts with nearly degenerate d orbitals Fe's Mössbauer splittings were mostly 1.6 to 3 times too large."}, "notes": ["The gradients are for atoms at rest. Vzz is the tensor's principal value of largest size. A coupling is the size of eQVzz/h, for the isotope's tabulated quadrupole moment Q (Stone, IAEA, INDC(NDS)-0833, 2021). A site's number counts its element's sites in the structure's order.", "The gradients are those of the magnetic state, whose order, uneven filling of the orbitals or slight distortion can give a site a gradient or an asymmetry that the structure's symmetry forbids. Where it makes a site's atoms differ, the largest is given. An NQR line leaves out the hyperfine field of that order, which would split it.", "The remaining notes are on the crystal's structure and ground state.", "r²SCAN can give a metal moments that are too large, or that the real one lacks, and can choose the wrong order.", "r²SCAN's large moments on Mn made several metals' volumes over 5% too large in our tests."], "caution": "Some of these results are doubtful; see the notes after them.", "values": {"sites": {"Zr": {"Vzz_1e21_V_per_m2": 2.86, "asymmetry": 0.38, "isotope": "91Zr", "quadrupole_coupling_size_MHz": 12.2, "highest_NQR_line_MHz": 3.55}, "Mn1": {"Vzz_1e21_V_per_m2": -2.59, "asymmetry": 0.41, "isotope": "55Mn", "quadrupole_coupling_size_MHz": 20.6, "highest_NQR_line_MHz": 6.0}, "Mn2": {"Vzz_1e21_V_per_m2": -1.97, "asymmetry": 0.84, "isotope": "55Mn", "quadrupole_coupling_size_MHz": 15.7, "highest_NQR_line_MHz": 4.26}, "Mn3": {"Vzz_1e21_V_per_m2": 3.76, "asymmetry": 0.25, "isotope": "55Mn", "quadrupole_coupling_size_MHz": 30.0, "highest_NQR_line_MHz": 8.89}, "Mn4": {"Vzz_1e21_V_per_m2": -3.74, "asymmetry": 0.72, "isotope": "55Mn", "quadrupole_coupling_size_MHz": 29.9, "highest_NQR_line_MHz": 8.26}, "Mn5": {"Vzz_1e21_V_per_m2": 2.88, "asymmetry": 0.58, "isotope": "55Mn", "quadrupole_coupling_size_MHz": 22.9, "highest_NQR_line_MHz": 6.51}, "Mn6": {"Vzz_1e21_V_per_m2": -1.81, "asymmetry": 0.53, "isotope": "55Mn", "quadrupole_coupling_size_MHz": 14.5, "highest_NQR_line_MHz": 4.14}, "Mn7": {"Vzz_1e21_V_per_m2": -3.57, "asymmetry": 0.23, "isotope": "55Mn", "quadrupole_coupling_size_MHz": 28.5, "highest_NQR_line_MHz": 8.45}, "Mn8": {"Vzz_1e21_V_per_m2": -3.16, "asymmetry": 0.99, "isotope": "55Mn", "quadrupole_coupling_size_MHz": 25.2, "highest_NQR_line_MHz": 6.67}, "Mn9": {"Vzz_1e21_V_per_m2": -2.11, "asymmetry": 0.89, "isotope": "55Mn", "quadrupole_coupling_size_MHz": 16.8, "highest_NQR_line_MHz": 4.54}, "Mn10": {"Vzz_1e21_V_per_m2": -3.2, "asymmetry": 0.21, "isotope": "55Mn", "quadrupole_coupling_size_MHz": 25.6, "highest_NQR_line_MHz": 7.6}, "Mn11": {"Vzz_1e21_V_per_m2": -2.2, "asymmetry": 0.45, "isotope": "55Mn", "quadrupole_coupling_size_MHz": 17.6, "highest_NQR_line_MHz": 5.08}, "B": {"Vzz_1e21_V_per_m2": -0.96, "asymmetry": 0.78, "Vzz_axis": "at 26° to its shortest bond (to Mn)", "isotope": "11B", "quadrupole_coupling_size_MHz": 0.938, "highest_NQR_line_MHz": 0.514}}}, "structure": {"cell": {"a": 4.857, "b": 6.411, "c": 6.605, "alpha": 84.44, "beta": 68.72, "gamma": 71.42}, "sites": [["Zr", "1a", 0, 0, 0], ["Mn", "1a", 0.0211, 0.3697, 0.6631], ["Mn", "1a", 0.0213, 0.9973, 0.5163], ["Mn", "1a", 0.03, 0.4978, 0.0215], ["Mn", "1a", 0.3281, 0.2029, 0.2101], ["Mn", "1a", 0.3548, 0.6352, 0.6476], ["Mn", "1a", 0.4976, 0.0004, 0.5248], ["Mn", "1a", 0.5051, 0.7609, 0.2151], ["Mn", "1a", 0.5471, 0.2334, 0.7895], ["Mn", "1a", 0.6721, 0.3408, 0.3541], ["Mn", "1a", 0.6962, 0.7722, 0.8089], ["Mn", "1a", 0.9998, 0.6517, 0.3681], ["B", "1a", 0.5667, 0.4569, 0.0276]], "relaxed_in": "r²SCAN", "starting_structure": "a calculated one from the Alexandria database"}, "ground_state": {"method": "r²SCAN", "program": "dft", "energy_above_hull_meV_per_atom": 152, "magnetic_order": "antiferromagnetic"}, "notes_on_the_results": {"notes": ["By Löwdin's projections, B's p orbital along the axis of Vzz holds 1.11 electrons, and the two across it 1.00 each on average. These counts move charge from anions to cations, so they compare only between sites with like neighbours, and to about 0.03 electron. In our tests an imbalance of under 0.2 electron followed the gradient poorly.", "At Zr, Mn1, Mn2, Mn3, Mn4, Mn5, Mn6, Mn7, Mn8, Mn9, Mn10 and Mn11, a coarser mesh of k-points may change the gradient by up to a quarter, or by 0.04 × 10²¹ V/m² where it is small.", "Where the asymmetry is near 1, Vzz's sign and axis say little.", "The remaining notes are on the crystal's structure and ground state.", "The crystal's relaxation began in space group C2/m with 13 atoms in the primitive cell, and didn't keep that symmetry.", "A non-collinear magnetic order, of which none was calculated, is likely to be lower.", "Against the structure on which the magnetic orders were first compared, the lowest one's relaxation strains the crystal by up to 2.1% and shifts atoms by up to 0.32 Å."]}, "run_times": {"this_property": ["r²SCAN single point with electric field gradients, 2 runs (26 atoms, spin-polarised): 3.9 min (160 k-points) and 4.8 min (300 k-points) on 16 vCPUs (Intel Xeon).", "r²SCAN single point (26 atoms, 280 k-points, spin-polarised): 4.2 min on 16 vCPUs (AMD EPYC).", "Together these used 3.4 vCPU-hours."]}}